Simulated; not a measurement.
{"formula": "CaAl2S4", "space_group": "Fddd", "property": "spin–orbit splittings at the band edges", "method": {"name": "r²SCAN with spin–orbit coupling", "program": "dft", "known_error": "In our tests on 11 semiconductors with no atom heavier than tellurium, r²SCAN's split-off energies were typically 5% under the measured ones (in Carrier and Wei, arXiv:cond-mat/0403409), while its gaps are usually too narrow, and its spin splittings have had only one test against measurement (Sakano et al., arXiv:1205.3005)."}, "notes": ["The bands, and so the gap, were made self-consistent with spin–orbit coupling, with no atom moved.", "The crystal has an inversion, which with time reversal keeps every level twofold, so no band's spins are split.", "Coordinates of k are in the reciprocal axes of the conventional cell.", "The remaining notes are on the crystal's structure and ground state.", "The gap in r²SCAN is typically 20 to 30% too narrow, by our tests."], "structure": {"origin_choice": 2, "cell": {"a": 12.084, "b": 20.072, "c": 20.233}, "sites": [["Ca", "8a", 0.125, 0.125, 0.125], ["Ca", "8b", 0.125, 0.125, 0.625], ["Ca", "16g", 0.125, 0.125, 0.3731], ["Al", "32h", 0.0841, 0.3038, 0.2499], ["Al", "32h", 0.1228, 0.2615, 0.7505], ["S", "32h", 0.001, 0.0002, 0.9155], ["S", "32h", 0.0011, 0.2503, 0.6661], ["S", "32h", 0.004, 0.3445, 0.4988], ["S", "32h", 0.0146, 0.079, 0.7509]], "relaxed_in": "r²SCAN", "starting_structure": "a calculated one from the Materials Project"}, "values": {"r²SCAN_gap_without_the_coupling_eV": 3.88, "r²SCAN_gap_with_the_coupling_eV": 3.88, "valence_top_at": "near k = (0, 0.92, 0)", "conduction_bottom_at": "Γ", "valence_spin_splitting_meV": 0, "valence_spin_splitting_coefficient_α_eV_Å": 0, "conduction_spin_splitting_meV": 0, "conduction_spin_splitting_coefficient_α_eV_Å": 0}, "measured": ["Measured: band gap 4.63 eV (single crystal, 300 K, optical energy gap).", "Measured: band gap 4.83 eV (single crystal, 13 K, optical absorption)."], "ground_state": {"method": "r²SCAN", "program": "dft", "energy_above_hull_meV_per_atom": 0, "magnetic_order": "none"}, "notes_on_the_results": {"notes": ["Without the coupling, neither edge is a threefold level that lies clear of the other bands, so no split-off energy is given."]}, "run_times": {"this_property": ["r²SCAN+SOC single point with band energies (56 atoms, 2×2×2 k-mesh, with a search for the band edges over many further k-points): 89 s on 16 vCPUs (AMD EPYC)."]}}